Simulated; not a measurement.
{"formula": "Y2Zr3Rh4", "space_group": "P2_1/c", "property": "plasma frequency and Fermi velocity", "method": {"name": "r²SCAN", "program": "The DFT code and BoltzTraP2 26.3.1", "known_error": "In our tests on 28 metals, its plasma frequencies missed the measured ones by 13% in the median and were mostly too high, most of all in the magnets Fe and FeSn, at 1.7 and 2.6 times the measured."}, "notes": ["BoltzTraP2 interpolated the bands from 1221 irreducible k-points. The sums over the Fermi surface are at 300 K, without spin–orbit coupling. The plasma frequency is Drude's, unscreened. All electrons are taken to have one mean free path λ, which isn't calculated. Correlations that make electrons heavier are left out."], "values": {"plasma_frequency_eV": 2.03, "rms_fermi_velocity_1e5_m_per_s": 2.45, "resistivity_times_mean_free_path_1e-16_ohm_m2": 31.2, "lowest_plasma_frequency_eV": 1.86, "highest_plasma_frequency_eV": 2.11, "resistivity_times_mean_free_path_along_best_axis_1e-16_ohm_m2": 28.9, "resistivity_times_mean_free_path_along_worst_axis_1e-16_ohm_m2": 35.4}, "structure": {"cell": {"a": 7.085, "b": 7.159, "c": 7.685, "beta": 110.25}, "sites": [["Y", "4e", 0.3052, 0.1735, 0.4167], ["Zr", "2a", 0, 0, 0], ["Zr", "4e", 0.2518, 0.6567, 0.2478], ["Rh", "4e", 0.009, 0.6444, 0.8814], ["Rh", "4e", 0.4035, 0.5491, 0.6301]], "relaxed_in": "r²SCAN", "starting_structure": "a calculated one from the Alexandria database"}, "ground_state": {"method": "r²SCAN", "program": "dft", "energy_above_hull_meV_per_atom": 15, "magnetic_order": "none"}, "notes_on_the_results": {"notes": ["The plasma frequency is 2.11 eV along b, 2.10 along [10−1] and 1.86 at 3° from [101], with a root mean square of 2.03. On their own k-mesh, these sums have 0.53 states per eV and atom at the Fermi level.", "The resistivity times λ is 28.9 × 10⁻¹⁶ Ω m² at 8° from [10−1], 30.1 along b and 35.4 at 3° from [101], with a harmonic mean of 31.2."]}, "run_times": {"this_property": ["r²SCAN single point with band energies, 8 runs (18 atoms, 120 k-points): from 29 s (bands at 77 k-points) to 2.1 min (bands at 610 k-points) on 16 vCPUs, summing to 9.2 min.", "BoltzTraP2, band interpolation and Boltzmann transport, 4 runs (18 atoms): from 3 s (9 bands, 77 irreducible k-points) to 8 s (10 bands, 1,221 irreducible k-points) on 4 vCPUs (AMD EPYC), summing to 20 s.", "Together these used 2.5 vCPU-hours."]}}